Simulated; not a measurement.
{"formula": "Mg2VF6", "space_group": "P4_2/mnm", "property": "relaxed structure and formation energy", "method": {"name": "r²SCAN+U (U = 1 eV on V)", "program": "dft", "known_error": "On oxides and halides with a U in our tests, it missed measured formation enthalpies by 0.03 eV per atom and volumes by 1% on average. Its competing phases and elements may have used any of our builds. Put on one zero, their energies agreed within 0.13 meV per atom in nine of ten, but about one magnetic run in fifty ended in another state."}, "notes": ["A learned potential took the relaxation's first steps, and DFT finished it. No distortion of lower symmetry was looked for, except any that an order of spins or orbitals brings, so the crystal may be unstable against one.", "The hull is built from a list of measured and predicted phases of these elements, in the same method. Most of those were relaxed by a learned potential and then loosely by DFT, which in a few left the potential's cell as it was.", "The energies of the metals with a U, and of O₂, F₂ and Cl₂, each have a shift that is fitted to measured formation enthalpies.", "In our tests on fluorides of Cr and Co, the method favoured the metal's higher valence by about 0.2 eV per metal atom, which bears on the energy above the hull.", "A label such as F1 counts that element's sites, in the structure's order.", "The formation energy is relative to hcp Mg, V's fitted energy and F₂'s fitted energy.", "Our list of phases has no other structure of this formula, so none was compared.", "In our tests on five chlorides and bromides, the gap in r²SCAN with a U was up to 1.5 eV too narrow. We have tested no fluoride, whose gap may be several eV too narrow.", "r²SCAN+U can choose the wrong magnetic order, or give one to a crystal that really has none."], "caution": "Some of these results are doubtful; see the notes after them.", "structure": {"cell": {"a": 4.692, "c": 9.321}, "sites": [["Mg", "4e", 0, 0, 0.3332], ["V", "2a", 0, 0, 0], ["F", "4f", 0.3116, 0.3116, 0], ["F", "8j", 0.2996, 0.2996, 0.3265]], "relaxed_in": "r²SCAN+U (U = 1 eV on V)", "before_relaxation": {"source": "a calculated one from the Alexandria database", "space_group": "P4_2/mnm", "cell": {"a": 4.77, "c": 9.47}, "sites": [["Mg", "4e", 0, 0, 0.3331], ["V", "2a", 0, 0, 0], ["F", "4f", 0.3125, 0.3125, 0], ["F", "8j", 0.2995, 0.2995, 0.3261]]}}, "values": {"formation_energy_eV_per_atom": -3.562, "energy_above_hull_meV_per_atom": 4, "band_gap_eV": 2.87, "gap_is_direct": true, "least_direct_gap_eV": 2.87, "density_g_per_cm3": 3.46, "volume_Å3_per_atom": 11.4, "magnetic_order": "ferromagnetic", "kind_of_order_is_decided_in_this_method": false, "net_moment_μB_per_formula_unit": 3.0, "dimensions_of_bonding": 3, "is_polar": false, "nearest_neighbours_Å": {"Mg–F": 1.99, "V–F": 2.07}, "neighbours": {"Mg": "6 F (4 at 1.99 and 2 at 2.00 Å) [MgF₆ octahedron, angles 78 to 99°]", "V": "6 F (2 at 2.07 and 4 at 2.09 Å) [VF₆ octahedron, angles 79 to 101°]", "F1": "2 Mg at 1.99 Å and 1 V at 2.07 Å", "F2": "2 Mg at 1.99 and 2.00 Å and 1 V at 2.09 Å"}, "shortest_distances_of_other_pairs_Å": {"Mg–V": 3.11, "Mg–Mg": 3.11}, "lowest_mixture_of_other_formulas": [{"formula": "MgF2", "space_group": "P4_2/mnm", "share_of_atoms": 0.667, "formation_energy_eV_per_atom": -3.849, "structure_is_from": "the Materials Project"}, {"formula": "VF2", "space_group": "P4_2/mnm", "share_of_atoms": 0.333, "formation_energy_eV_per_atom": -2.998, "structure_is_from": "the Materials Project"}], "energy_above_that_mixture_meV_per_atom": 4}, "notes_on_the_results": {"notes": ["The lowest orders that were compared lie within 1 meV per magnetic atom of each other, so in this method the crystal would order only below about 10 K, if at all, unless other pairs of spins couple more strongly.", "Through its 6 F, Mg shares edges with 1 Mg and 1 V, and corners with 4 Mg (Mg–F–Mg 134°) and 4 V. Through its 6 F, V shares edges with 2 Mg, and corners with 8 Mg.", "The relaxed crystal is itself among the listed phases, one from Alexandria.", "The magnetic order is undecided, since the lowest states are too close to rank with confidence.", "The gap depends on the order: in r²SCAN+U and on the same k-points, another state, with opposed spins and no net moment, has a gap that is 0.16 eV wider.", "Occupations of the d shells' natural orbitals, out of 1 for each spin, with U = 1 eV on V: V, majority 1.00 × 3, 0.11, 0.10 and minority 0.10, 0.09, 0.03 × 3.", "The band gap is direct, at Γ. Both edges of the gap belong to the majority spin."]}, "run_times": {"relaxation_and_ground_state": ["The learned potential PET-OMat, first guess at the structure, which DFT may not use (18 atoms): 9 s on 4 vCPUs (Intel Xeon).", "r²SCAN+U single point, 8 runs: from 9 s (18 atoms, 75 k-points, light settings) to 37 s (18 atoms, 192 k-points, spin-polarised) on 4 vCPUs, summing to 2.2 min.", "r²SCAN+U single point, 2 runs (36 atoms, 32 k-points, spin-polarised, light settings): 9 to 13 s each on 16 vCPUs (AMD EPYC).", "r²SCAN+U relaxation (18 atoms, 75 k-points, spin-polarised, 5 steps): 22 s on 4 vCPUs (Intel Xeon 6975P-C).", "r²SCAN+U single point with band energies (18 atoms, 192 k-points, bands at 58 k-points, spin-polarised): 4 s on one H100 GPU.", "r²SCAN+U single point with band energies (18 atoms, 192 k-points, bands at 3 k-points, spin-polarised): 21 s on 4 vCPUs (Intel Xeon 6975P-C).", "Together these used 18 vCPU-minutes and 4 s of an H100."]}}